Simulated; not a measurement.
{"conductor": "RuAl (CsCl type)", "space_group": "Pm-3m (221)", "shape": "a free-standing wire along [110]", "atoms_in_the_bare_cut's_repeat": "Al12Ru12", "nominal_diameter_nm_at_r²SCAN's_lattice": 0.98, "series": ["The wires of RuAl (CsCl type) along [110]"], "about": "The ballistic conductance counts the channels that are open along the current, with the atoms at rest. It's the most that this perfect periodic structure could pass, with ideal contacts, and isn't a resistivity: a real line conducts far less once it's longer than a mean free path, and roughness can scatter its surface's states most.", "method": "Plane-wave PAW DFT in VASP, in r²SCAN, PBEsol and RPBE, at 450 eV, with the datasets Al and Ru_pv, about 11 Å of vacuum and no dipole correction. The structure is r²SCAN's, and in PBEsol and RPBE it's scaled evenly to that method's own bulk volume, without being relaxed again. The self-consistent run, which gives the work function, has a Gaussian smearing of 0.06 eV, and k-points that span 60 Å or more. In its fixed potential we took the bands and their slopes at 45 k-points in r²SCAN, on a mesh that is 3 times as fine near the Fermi level. Our own script then continued each level linearly across its cell of that mesh, found the chemical potential at 300 K, and averaged the number of open channels over the electrons' energies. The bulk's values are calculated likewise, along the same direction. The nominal diameter and cross-section are those of a cylinder that holds the conductor's atoms at the bulk's mean volume for an atom. The excess energy is at 0 K, over as much of the bulk crystal as its atoms make. 1 fΩ m² is 10⁻¹⁵ Ω m², and one quantum is 77.5 µS.", "structure_found_by": "Of the round cuts of about this diameter through the crystal, we took the one that breaks the fewest bonds for its girth and keeps near the formula, by a count of bonds and not by DFT. It keeps r²SCAN's bulk lattice along its axis, in the shortest repeat. PBEsol relaxed all its atoms, both as cut and from a shaken start with no symmetry. The shaken one ended no lower, to within 8 meV, so r²SCAN then relaxed the other. Longer repeats and other packings weren't searched, so it needn't be the lowest form, and a real wire might reconstruct or break up. r²SCAN's relaxation has 0.1 eV of smearing, and k-points that span 40 Å or more. With those it also tried a start with parallel moments and one with mixed signs. The cell is 0.514 eV lower with moments, so it was relaxed again with them, and the other methods start from those. Each method's final run also started from larger moments, whose state is taken, with no further relaxation, if it's over 3 meV lower. r²SCAN was also searched again with its final run's settings, from parallel and mixed moments, and the lowest settled state is taken if it's over 3 meV lower, in that method alone and with no further relaxation. Another magnetic order may be lower still.", "tests": "Our sums gave free electrons' exact conductance within 1% in one, two and three dimensions, but they can miscount at a node or a small gap, usually upwards, unless the mesh there is very fine. Several metals' bulk conductances are within about 1% of those that a second code, our DFT code, gave by another method, and CoSi's and CuAl2's within 3%. A finer mesh moved most tested bulks' by at most about 1%. In six wires, of Cu, Ru, Mo, NiAl, CoSi and NbAs, a cutoff of 600 eV, 5 Å more vacuum or denser k-points in the self-consistent run moved r²SCAN's conductance by at most 1.3%, its excess energy by 0.2% and its work function by 0.09 eV (2%). Two other settings matter more. ", "lab_check": "The conductance hasn't been checked against measurements. The work functions missed our check, on 24 clean faces of ten elements, in films of 1.5 nm or more, against Derry, Kern and Worth's recommended values (as arXiv:1902.07811 quotes them). On average r²SCAN's were 0.28 eV (5.9%) off, PBEsol's 0.20 eV (4.2%) and RPBE's 0.41 eV (8.7%), mostly too low, where our mark was 5%. Their changes between faces were 38 to 43% off, against a mark of 35%, though about 89% had the right sign.", "doubts": ["Some of these results are doubtful; see the notes after them."], "results": {"r²SCAN": {"ballistic_conductance_along": {"[110]": {"in_quanta_of_2e2_over_h": 7.43, "per_area_of_the_cross_section_per_fOhm_m2": 0.763, "the_bulk's_per_fOhm_m2": 1.36, "over_the_bulk's": 0.56, "quanta_with_the_chemical_potential_shifted_by_eV": {"-0.2": 4.95, "-0.1": 6.57, "+0.1": 7.09, "+0.2": 8.13}, "percent_in_the_up_spin": 50, "conductivity_over_the_bulk's_if_all_states_had_one_lifetime": 0.372}}, "density_of_states_at_the_chemical_potential_per_eV_and_atom_of_the_conductor": 0.648, "the_bulk's_density_of_states": 0.773, "work_function_eV": 4.38, "excess_energy_eV_per_atom": 0.922, "excess_energy_per_nominal_surface_J_m2": 2.73, "moments_in_the_atoms'_spheres_muB": {"least": -0.02, "most": 1.12, "sum": 6.34}}, "PBEsol": {"lengths_scaled_by": 0.9978, "ballistic_conductance_along": {"[110]": {"in_quanta_of_2e2_over_h": 7.37, "per_area_of_the_cross_section_per_fOhm_m2": 0.76, "the_bulk's_per_fOhm_m2": 1.37, "over_the_bulk's": 0.555, "quanta_with_the_chemical_potential_shifted_by_eV": {"-0.2": 8.93, "-0.1": 7.98, "+0.1": 7.6, "+0.2": 8.13}, "percent_in_the_up_spin": 45, "conductivity_over_the_bulk's_if_all_states_had_one_lifetime": 0.351}}, "density_of_states_at_the_chemical_potential_per_eV_and_atom_of_the_conductor": 0.818, "the_bulk's_density_of_states": 0.794, "work_function_eV": 4.48, "excess_energy_eV_per_atom": 0.967, "excess_energy_per_nominal_surface_J_m2": 2.87, "moments_in_the_atoms'_spheres_muB": {"least": -0.01, "most": 0.61, "sum": 3.78}}, "RPBE": {"lengths_scaled_by": 1.0125, "ballistic_conductance_along": {"[110]": {"in_quanta_of_2e2_over_h": 7.28, "per_area_of_the_cross_section_per_fOhm_m2": 0.729, "the_bulk's_per_fOhm_m2": 1.33, "over_the_bulk's": 0.549, "quanta_with_the_chemical_potential_shifted_by_eV": {"-0.2": 7.68, "-0.1": 7.76, "+0.1": 7.5, "+0.2": 8.69}, "percent_in_the_up_spin": 43, "conductivity_over_the_bulk's_if_all_states_had_one_lifetime": 0.381}}, "density_of_states_at_the_chemical_potential_per_eV_and_atom_of_the_conductor": 0.794, "the_bulk's_density_of_states": 0.855, "work_function_eV": 4.28, "excess_energy_eV_per_atom": 0.813, "excess_energy_per_nominal_surface_J_m2": 2.35, "moments_in_the_atoms'_spheres_muB": {"least": -0.01, "most": 0.79, "sum": 4.72}}, "PBEsol+SOC": {"no_result": "It's magnetic in PBEsol, and we added spin–orbit coupling only where there are no moments."}}, "agreement_on_the_conductance_per_area": {"[110]": {"range_across_methods_as_percent_of_their_mean": 5, "it_is": "below the bulk's in every method"}}, "inside_the_wire": {"about": "In r²SCAN. The shares of the conductance along [110] weigh each state by its projections on the atoms' spheres, which favour d orbitals.", "a_bond_joins_atoms_of_the_ideal_cut_within_A": 3.1, "percent_of_the_bulk's_bonds_lost": 27, "mean_change_in_a_bond's_length_percent": -1.8, "widest_distance_across_between_nuclei_A": 8.6, "percent_of_atoms_that_lost_a_bond": 75, "percent_of_the_conductance_on_those": 91}, "structure_in_r²SCAN": {"repeat_A": [[4.2186, 0.0, 0.0]], "currents'_directions": {"[110]": [1.0, 0.0, 0.0]}, "atoms_A": [["Ru", 0.0, 3.986, 8.747], ["Ru", 2.109, 6.114, 8.747], ["Al", 2.109, 4.09, 10.184], ["Al", 2.109, 4.09, 7.309], ["Al", 0.0, 6.01, 10.185], ["Al", 0.0, 6.011, 7.309], ["Ru", 2.109, 1.918, 8.747], ["Ru", 0.0, 3.888, 11.701], ["Ru", 0.0, 3.888, 5.793], ["Al", 0.0, 1.824, 10.151], ["Al", 0.0, 1.824, 7.342], ["Ru", 2.109, 6.212, 11.701], ["Ru", 2.109, 6.212, 5.793], ["Ru", 0.0, 8.182, 8.747], ["Al", 2.109, 8.276, 10.151], ["Al", 2.109, 8.276, 7.343], ["Ru", 2.109, 1.958, 11.477], ["Ru", 2.109, 1.958, 6.017], ["Al", 2.109, 4.049, 12.943], ["Al", 2.109, 4.05, 4.55], ["Ru", 0.0, 8.142, 11.477], ["Ru", 0.0, 8.142, 6.017], ["Al", 0.0, 6.05, 12.943], ["Al", 0.0, 6.051, 4.55]], "their_moments_muB": [0.02, 0.02, -0.01, -0.01, -0.01, -0.01, 0.57, 0.19, 0.19, -0.02, -0.02, 0.19, 0.19, 0.57, -0.02, -0.02, 1.12, 1.12, 0.0, 0.0, 1.12, 1.12, 0.0, 0.0]}, "notes_on_the_results": {"doubts": ["It has moments in r²SCAN, unlike the bulk in these runs. r²SCAN tends to overestimate a metal's moments, so they may be too large or spurious."]}, "run_times": ["r²SCAN relaxation of a bulk crystal, in VASP (2 atoms): 20 s on 16 vCPUs (AMD EPYC).", "r²SCAN bands of a bulk crystal, in VASP (2 atoms): 431 s on 16 vCPUs (Intel Xeon).", "PBEsol relaxation of a bulk crystal, in VASP, 2 runs (2 atoms): 6 to 12 s each on 16 vCPUs (AMD EPYC, Intel Xeon).", "PBEsol bands of a bulk crystal, in VASP (2 atoms): 132 s on 16 vCPUs (Intel Xeon).", "RPBE relaxation of a bulk crystal, in VASP, 2 runs (2 atoms): 7 to 16 s each on 16 vCPUs (AMD EPYC).", "RPBE bands of a bulk crystal, in VASP (2 atoms): 176 s on 16 vCPUs (Intel Xeon).", "PBEsol bands with spin–orbit coupling of a bulk crystal, in VASP (2 atoms): 924 s on 16 vCPUs (AMD EPYC).", "PBEsol relaxation of a wire, in VASP, 2 runs (24 atoms): 362 to 417 s each on 32 vCPUs (AMD EPYC).", "r²SCAN relaxation of a wire, in VASP, 2 runs (24 atoms): 821 to 941 s each on 32 vCPUs (AMD EPYC).", "r²SCAN single point of a wire, in VASP, 5 runs (24 atoms): 460 to 4,127 s each on 32 vCPUs (AMD EPYC, Intel Xeon).", "r²SCAN bands of a wire, in VASP (24 atoms): 2,457 s on 32 vCPUs (AMD EPYC).", "r²SCAN single point of a bulk crystal, in VASP (2 atoms): 220 s on 16 vCPUs (AMD EPYC).", "PBEsol bands of a wire, in VASP (24 atoms): 1,491 s on 32 vCPUs (AMD EPYC).", "PBEsol single point of a wire, in VASP (24 atoms): 330 s on 32 vCPUs (AMD EPYC).", "PBEsol single point of a bulk crystal, in VASP (2 atoms): 64 s on 16 vCPUs (AMD EPYC).", "RPBE bands of a wire, in VASP (24 atoms): 1,570 s on 32 vCPUs (AMD EPYC).", "RPBE single point of a wire, in VASP (24 atoms): 402 s on 32 vCPUs (Intel Xeon).", "RPBE single point of a bulk crystal, in VASP (2 atoms): 84 s on 16 vCPUs (AMD EPYC)."]}